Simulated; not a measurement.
{"formula": "FeW3(PO4)6", "space_group": "P1", "property": "piezoelectric response", "method": {"name": "r²SCAN+U (U = 2.5 eV on Fe and 3 eV on W), from the Berry phases and stresses of strained cells, the Born charges and the vibrations at Γ, at 0 K, with those charges from Berry phases, and with the electronic permittivity in HSE06, in its magnetic order", "program": "dft", "known_error": "In our tests of r²SCAN on three crystals like wurtzite, d₃₃ was 2 to 20% from the measured one, and a soft crystal's coefficients, or those whose electrons' and atoms' parts largely cancel, can be much further off; none of those tests was on a magnet."}, "notes": ["Perturbation theory here doesn't take r²SCAN with spin, so the electronic permittivity, on which k² and g rest in part, is HSE06's. In our tests HSE06's electronic permittivity was 5% below the measured one in MnO, and 7 to 25% below PBEsol+U's in four oxides.", "The coefficients are the independent ones of one domain, in Voigt's notation, with x along a and y in the plane of a and b. e is for a held strain, and d for a free crystal. Both change sign in the inverted crystal.", "The values leave out spin–orbit coupling.", "The remaining notes are on the crystal's structure and ground state.", "The gap in r²SCAN+U may be too narrow, but a U on Mo or W can also open a gap in a crystal that is really a metal.", "The magnetic orders were compared without spin–orbit coupling, which is strong on W, and can change which is lowest.", "r²SCAN+U can choose the wrong magnetic order, or give one to a crystal that really has none.", "With a U, an order of the d orbitals can distort a crystal far more than it really does."], "caution": "The crystal's structure or ground state is in some doubt; see the notes after the results.", "structure": {"cell": {"a": 8.557, "b": 8.57, "c": 8.818, "alpha": 118.71, "beta": 90.03, "gamma": 119.8}, "sites": [["Fe", "1a", 0, 0, 0], ["W", "1a", 0.2133, 0.4262, 0.6469], ["W", "1a", 0.5029, 0.9986, 0.496], ["W", "1a", 0.7132, 0.4202, 0.1384], ["P", "1a", 0.1127, 0.4914, 0.3124], ["P", "1a", 0.3198, 0.2095, 0.8195], ["P", "1a", 0.3873, 0.2086, 0.3151], ["P", "1a", 0.6088, 0.9307, 0.8274], ["P", "1a", 0.8272, 0.9311, 0.3204], ["P", "1a", 0.8892, 0.4962, 0.8181], ["O", "1a", 0.0803, 0.5217, 0.794], ["O", "1a", 0.1156, 0.3176, 0.1526], ["O", "1a", 0.1399, 0.4982, 0.4872], ["O", "1a", 0.1609, 0.0497, 0.8445], ["O", "1a", 0.2143, 0.0482, 0.153], ["O", "1a", 0.2638, 0.7107, 0.3474], ["O", "1a", 0.291, 0.3699, 0.8145], ["O", "1a", 0.3492, 0.3348, 0.4909], ["O", "1a", 0.3578, 0.0952, 0.6437], ["O", "1a", 0.4499, 0.7147, 0.7941], ["O", "1a", 0.4515, 0.0852, 0.3506], ["O", "1a", 0.508, 0.3572, 0.9822], ["O", "1a", 0.5574, 0.3815, 0.3014], ["O", "1a", 0.5567, 0.9311, 0.6573], ["O", "1a", 0.6004, 0.104, 0.9928], ["O", "1a", 0.6331, 0.8876, 0.343], ["O", "1a", 0.7394, 0.2904, 0.6375], ["O", "1a", 0.7968, 0.9612, 0.8471], ["O", "1a", 0.821, 0.7325, 0.2809], ["O", "1a", 0.8538, 0.9688, 0.1702], ["O", "1a", 0.8623, 0.4552, 0.9699], ["O", "1a", 0.8918, 0.6854, 0.8523], ["O", "1a", 0.9181, 0.4651, 0.276], ["O", "1a", 0.9847, 0.1245, 0.5046]], "relaxed_in": "r²SCAN+U (U = 2.5 eV on Fe and 3 eV on W)", "starting_structure": "a calculated one from the Materials Project"}, "values": {"largest_longitudinal_e_C_per_m2": 0.22, "largest_longitudinal_d_pC_per_N": 2.8, "largest_shear_d_pC_per_N": 6.2, "size_of_hydrostatic_d_pC_per_N": 2.3, "largest_longitudinal_g_mV_m_per_N": 34.3, "largest_thickness_coupling_k2_percent": 0.5, "largest_shear_thickness_coupling_k2_percent": 1.1, "largest_clamped_film_e31f_C_per_m2": 0.35, "largest_harvesting_figure_GPa": 1.3, "e_C_per_m2": {"e11": 0.01, "e12": -0.09, "e13": -0.09, "e14": 0.01, "e15": 0.21, "e16": -0.11, "e21": 0.05, "e22": -0.11, "e23": -0.12, "e24": -0.13, "e25": -0.11, "e26": 0.09, "e31": 0.12, "e32": 0.12, "e33": -0.02, "e34": 0.07, "e35": 0.0, "e36": -0.02}, "d_pC_per_N": {"d11": 0.4, "d12": -0.9, "d13": -1.3, "d14": 0.3, "d15": 4.2, "d16": -1.9, "d21": 1.3, "d22": 0.4, "d23": -2.8, "d24": -2.0, "d25": -1.9, "d26": 1.6, "d31": 1.9, "d32": 1.6, "d33": -2.6, "d34": 1.2, "d35": -0.6, "d36": -0.2}}, "ground_state": {"method": "r²SCAN+U", "program": "dft", "energy_above_hull_meV_per_atom": 3, "magnetic_order": "ferrimagnetic"}, "notes_on_the_results": {"notes": ["Elastic constants, with the atoms free and no field: C₁₁ = 125, C₁₂ = 21.1, C₁₃ = 48.9, C₂₂ = 119, C₂₃ = 47.5, C₃₃ = 71.1, C₄₄ = 56.8, C₅₅ = 51.1 and C₆₆ = 49.3 GPa, among others.", "The longitudinal e is largest in size along (x, y, z) = (−0.80, 0.00, 0.61), at +0.22 C/m². Of that, 0.00 comes from the electrons with the atoms held, and +0.22 from the atoms' shifts, to which the vibration at 97 cm⁻¹ (80% O and 14% W, by kinetic energy) gives +0.13.", "A plate's most nearly longitudinal thickness vibration has a coupling k² of up to 0.5%, with the plate's normal along (x, y, z) = (−0.77, 0.09, 0.63). Along it, the static permittivity with the cell held is 9.5, and the stiffness against stretching is 110 GPa. A shear thickness vibration's k² is up to 1.1%, with the normal along (x, y, z) = (1.00, −0.05, −0.08). Its motion is along (x, y, z) = (−0.06, −0.69, 0.72), with an e of 0.23 C/m² in size and a stiffness at zero field of 55.1 GPa. The static permittivity along that normal is 10.1.", "In a film that its substrate holds in the plane, the transverse coefficient e₃₁,f, which is the charge on its faces for a stretch in the plane, is up to 0.35 C/m² in size, with the film's normal along (x, y, z) = (0.76, −0.59, 0.25). With that normal, e₃₁,f is −0.35 C/m² for a stretch along (x, y, z) = (−0.60, −0.51, 0.62), against +0.10 for one across that. Of the −0.35, −0.02 comes from the electrons with the atoms held, and −0.33 from the atoms' shifts. The harvesting figure e₃₁,f²/ε is up to 1.3 GPa, with the normal along (x, y, z) = (0.75, −0.63, 0.21), where the film's relative permittivity is 10.3.", "In size, the largest longitudinal d is 2.8 pC/N, along (x, y, z) = (0.11, 0.21, 0.97). The largest voltage coefficient g of a plate with electrodes on its faces, which is d over the free crystal's permittivity, both along its normal, is 34.3 mV m/N, along (x, y, z) = (0.10, 0.24, 0.97). The largest shear coefficient of any cut is 6.2 pC/N in size, with the field along (x, y, z) = (−0.51, 0.80, 0.33), and the shear in the plane normal to the field. The hydrostatic coefficient, which is the polarisation that an equal pressure on all sides gives, is 2.3 pC/N in size.", "For comparison, the crystal was relaxed again and calculated wholly in PBEsol, with a U of 3.5 eV on Fe and 6.2 eV on W. Its volume there is 0.8% larger. Its gap on the k-mesh is then 1.73 eV. That gives a largest longitudinal e of 0.21 C/m² and d of 2.4 pC/N. That relaxation, and any run in PBEsol with phonons or Berry phases, count in this record's times, but not in its values.", "The remaining notes are on the crystal's structure and ground state.", "The crystal's relaxation began in space group R3 with 34 atoms in the primitive cell, and didn't keep that symmetry."]}, "run_times": {"this_property": ["r²SCAN+U finite-difference Γ-point phonons with their ground state (34 atoms, 48 k-points, spin-polarised): 4.1 h on 16 vCPUs (Intel Xeon).", "r²SCAN+U single point with Berry-phase polarisation, 218 runs (34 atoms, spin-polarised): from 43 s (4×4×4 k-mesh) to 9.0 min (5×5×5 k-mesh) on 16 vCPUs, summing to 10 h.", "HSE06 single point (34 atoms, 3×3×3 k-mesh, spin-polarised): 32 min on 16 vCPUs (Intel Xeon).", "HSE06 DFPT permittivity and Born charges with their ground state (34 atoms, 3×3×3 k-mesh, further k-points of its own for the field's response, spin-polarised): 46 min on 32 vCPUs (Intel Xeon).", "PBEsol+U single point, 4 runs (spin-polarised): from 25 s (68 atoms, 12 k-points) to 2.1 min (68 atoms, 60 k-points) on 16 vCPUs, summing to 4.7 min.", "PBEsol+U search for the lowest filling of the orbitals (68 atoms, 4 k-points, spin-polarised, light settings): 4.2 min on 16 vCPUs (Intel Xeon).", "PBEsol+U relaxation (68 atoms, 12 k-points, spin-polarised, 8 steps): 87 s on 16 vCPUs (Intel Xeon).", "PBEsol+U single point with band energies, 3 runs (34 atoms, 108 k-points, spin-polarised): from 78 s (bands at 15 k-points) to 2.4 min (bands at 120 k-points) on 16 vCPUs (Intel Xeon), summing to 5.8 min.", "PBEsol+U DFPT Γ-point phonons, permittivity and Born charges with their ground state (34 atoms, 48 k-points, further k-points of its own for the field's response, spin-polarised): 38 min on 16 vCPUs (Intel Xeon).", "PBEsol+U single point with Berry-phase polarisation, 13 runs (34 atoms, 4×4×4 k-mesh, spin-polarised): 34 s to 1.7 min each on 16 vCPUs, summing to 15 min.", "Together these used 280 vCPU-hours."]}}